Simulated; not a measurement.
{"formula": "NaP", "space_group": "P2_12_12_1", "property": "point defect", "of": {"defect": "P vacancy", "site": ["P", "4a", 0.1543, 0.1798, 0.1166]}, "method": {"name": "DD-RSH-CAM supercell at one k-point, with the atoms held where r²SCAN left them after a search in PBEsol, and corrected for its size", "program": "VASP 6.6.1, with our DFT code for the band gap and the permittivities, and pydefect 0.10.1 for the correction"}, "notes": ["The remaining notes are on the crystal's structure and ground state.", "The gap in r²SCAN is typically 20 to 30% too narrow, by our tests."], "caution": "Some of these results are doubtful; see the notes after them.", "values": {"host_band_gap_eV": 1.8, "stable_charges": null, "transition_levels": [{"charges": "+1/-1", "above_valence_band_eV": null, "below_conduction_band_eV": null}]}, "structure": {"cell": {"a": 5.605, "b": 6.02, "c": 10.084}, "sites": [["Na", "4a", 0.1149, 0.1125, 0.4185], ["Na", "4a", 0.1557, 0.3349, 0.7843], ["P", "4a", 0.1121, 0.5566, 0.5338], ["P", "4a", 0.1543, 0.1798, 0.1166]], "relaxed_in": "r²SCAN", "starting_structure": "a measured one from the Crystallography Open Database"}, "ground_state": {"method": "r²SCAN", "program": "our DFT code", "energy_above_hull_meV_per_atom": 0, "magnetic_order": "none"}, "notes_on_the_results": {"notes": ["Charges from +3 to −1 were calculated, in a supercell of 64 atoms whose images lie 11.7 Å apart. There, at one mean-value k-point, away from Γ, VASP relaxed 15 defect structures with PBEsol, and then, with r²SCAN, the best at each charge that the defect held. A relaxation stops, often at its first step in the second functional, once it is predicted to gain under 4 meV more in the first or 8 meV in the second, and that gain is counted. One that runs out of steps may have up to 50 meV left. The size correction (after Kumagai and Oba) uses a static permittivity of 10.4 to 14.3 by axis. Of two sites it is on the one that is lowest at a charge of +1, by 0.05 eV in PBEsol. Its other charges were started only there, and on another site its levels may differ.", "VASP then ran DD-RSH-CAM on two of the defect's structures and on the perfect cell, with the atoms held. Those are the states that were stable in r²SCAN or might become so, and the hybrid hasn't tested any other charge. The valence-band top is the perfect cell's highest level, moved by r²SCAN's step from its k-point to the true top, and the gap of 1.8 eV is DD-RSH-CAM's by our DFT code. DD-RSH-CAM's share of exact exchange falls from 100% at short range to 14% at long range, which is the inverse of the crystal's electronic permittivity, and is half way between at 0.4 Å.", "As the Fermi level rises through the gap, the defect's charge seems to go from +1 to −1. (+1/−1) isn't settled: at a charge of 0, the search for a trapped electron found only one that has at most a quarter of its orbital on any one atom, and whose depth this method can't give. Such a carrier can still be a small polaron that one atom shares with its neighbours. By r²SCAN or r²SCAN+rVV10, with the self-interaction taken out, most that we examined had over two thirds of their orbital on seven atoms. Whatever that state's energy, the charges +1 and −1 cross 1.03 eV above the valence-band top and 0.77 eV below the conduction-band bottom, so the donor level is at least that deep. The charge of −1 may not be stable at all, since the state at a charge of 0 may lie lower.", "Counting from the valence-band top, the study from r²SCAN's energies, in HSE06's gap of 1.6 eV, has (+1/−1) unsettled at 0.82 eV. Not all of that study's levels are settled.", "At a charge of +1, its 2 nearest P (at first 2.22 to 2.25 Å away) move about 0.75 Å inwards, and two P have formed a bond of 2.28 Å. At a charge of −1, its 2 nearest P (at first 2.22 to 2.25 Å away) move about 0.15 Å outwards.", "Another form of this crystal is 4 meV per atom lower, so this one may be unstable to a distortion that this supercell can't hold."], "on_the_method": {"known_error": "This sort of defect wasn't checked systematically, but donors' levels deeper than 0.1 eV were 0.4 eV from measured ones on average, and anion vacancies' 0.2 eV."}}, "run_times": {"this_property": ["Our DFT code, r²SCAN DFPT permittivity and Born charges with their ground state (16 atoms, 64 k-points, further k-points of its own for the field's response): 32 s on 16 vCPUs (AMD EPYC).", "Our DFT code, RPA@r²SCAN dielectric matrix at one q-point with its ground state (16 atoms, 2 k-points, 1,419 empty bands, 150 eV screening cutoff): 37 s on 16 vCPUs (AMD EPYC).", "Our DFT code, DD-RSH-CAM single point (16 atoms, 75 k-points): 3.0 min on 16 vCPUs (AMD EPYC).", "Our DFT code, r²SCAN single point (16 atoms, 36 k-points): 12 s on 4 vCPUs (AMD EPYC).", "Our DFT code, HSE06 single point (16 atoms, 75 k-points): 2.2 min on 16 vCPUs (AMD EPYC).", "Our DFT code, r²SCAN single point with band energies (16 atoms, 75 k-points, bands at 4 k-points): 16 s on 4 vCPUs (AMD EPYC).", "Our DFT code, r²SCAN DFPT Γ-point phonons, permittivity and Born charges with their ground state (16 atoms, 64 k-points, further k-points of its own for the field's response): 80 s on 16 vCPUs (AMD EPYC).", "pydefect, finite-size charge corrections, 21 runs: 2 to 4 s each on 4 vCPUs, summing to 50 s.", "Its runs, timed or not, include those on the perfect crystal, and the semilocal search for the defect's structures."]}}